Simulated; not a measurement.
{"formula": "Rh2IrIn4", "space_group": "R-3m", "property": "orbital make-up of the electronic states", "method": {"name": "r²SCAN, with Löwdin's projections of the states", "program": "our DFT code", "known_error": "In our tests on 61 crystals, our DFT code and VASP agreed within 0.05 eV on a centre and 1 point on a share nine times in ten, but another choice of orbitals often changes a share by 10 to 60% of itself, and typically moves a centre by 0.1 eV, or by 0.3 for an early metal's d and 0.7 for a metal's p."}, "notes": ["Our DFT code projects the states on free atoms' orbitals, made orthogonal by Löwdin's method, and our own script averages over energy, so counts and shares are approximate.", "A shell's centre is the mean energy of the middle 80% of its filled states, over all its element's atoms, and its marks are the means around their 10% and 90% points. Its count includes its share of the bonds, so a formally empty shell has one too.", "Energies are from the Fermi level, and states are counted down to −12 eV, or −17 for In 5s and In 5p. A shell may have gaps between its marks, so its centre is a mean and needn't be a level. Weight in a distant band can pull a mark far out, and the centre too.", "Densities of states are of both spins, and are converged to about 5%, except beside narrow peaks and in dips. Those at the Fermi level are averaged over about 0.1 eV, so beside a steep edge they take in its tail.", "The rest of the states lies in shells that aren't named, such as most elements' outer s, or in no orbital, as between the atoms. Most metals' empty p shells aren't projected on, so their neighbours' counts and shares take in part of that weight.", "These states are calculated without spin–orbit coupling, which would split In 5p and Ir 5d."], "structure": {"cell": {"a": 4.517, "c": 21.824}, "sites": [["Rh", "6c", 0, 0, 0.2535], ["Ir", "3a", 0, 0, 0], ["In", "6c", 0, 0, 0.1288], ["In", "6c", 0, 0, 0.3801]], "relaxed_in": "r²SCAN", "starting_structure": "a calculated one from the Alexandria database"}, "values": {"filled_shells": {"Rh 4d": {"electrons_per_atom": 8.5, "centre_eV": -2.16, "lower_mark_eV": -4.1, "upper_mark_eV": -0.9}, "Ir 5d": {"electrons_per_atom": 8.2, "centre_eV": -2.4, "lower_mark_eV": -4.6, "upper_mark_eV": -0.8}, "In 5s": {"electrons_per_atom": 1.0, "centre_eV": -6.36, "lower_mark_eV": -8.8, "upper_mark_eV": -3.3}, "In 5p": {"electrons_per_atom": 2.0, "centre_eV": -3.67, "lower_mark_eV": -7.5, "upper_mark_eV": -0.8}}, "states_at_the_fermi_level_per_eV_per_atom": 0.47, "mean_states_per_eV_per_atom_in_ranges_from_the_fermi_level": {"−1.5 to 0 eV": 0.85, "−0.3 to 0 eV": 0.61, "0 to 0.3 eV": 0.37, "0 to 1.5 eV": 0.27}, "shares_at_the_fermi_level_percent": {"Rh 4d": 39, "In 5p": 31, "Ir 5d": 19, "In 5s": 5, "the rest": 7}, "states_at_the_fermi_level_per_eV_per_atom_of_its_element": {"Rh 4d": 0.64, "Ir 5d": 0.63, "In 5s": 0.04, "In 5p": 0.25}}, "ground_state": {"method": "r²SCAN", "program": "our DFT code", "energy_above_hull_meV_per_atom": 38, "magnetic_order": "none"}, "notes_on_the_results": {"notes": ["Within 1.5 eV of the Fermi level the density of states, per eV and atom and averaged over about 0.1 eV, is highest (1.44) at the lower end of that range. Within 1.5 eV of the Fermi level it is lowest (0.17) at +0.95 eV."]}, "run_times": {"this_property": ["Our DFT code, r²SCAN single point with density of states (7 atoms, 9×9×9 k-mesh, 17×17×17 k-mesh for the density of states): 23 s on 16 vCPUs (AMD EPYC)."]}}